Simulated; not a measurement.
{"formula": "RbMnP3O9", "space_group": "Pnma", "property": "orbital make-up of the electronic states", "method": {"name": "r²SCAN+U (U = 1.7 eV on Mn), with Löwdin's projections of the states", "program": "our DFT code", "known_error": "In our tests on eleven compounds of Cr to Ni, VASP's U, which acts on other orbitals than our DFT code's, gave the d states 1 to 9 points more of the valence edge, in one made the lowest empty state another band's, and moved the d states' centre up by up to 0.4 eV and the anion's p down by up to 0.6 in the five where those were compared, while another choice of orbitals often changes a share by 10 to 60% of itself."}, "notes": ["Our DFT code projects the states on free atoms' orbitals, made orthogonal by Löwdin's method, and our own script averages over energy, so counts and shares are approximate.", "A shell's centre is the mean energy of the middle 80% of its filled states, over all its element's atoms, and its marks are the means around their 10% and 90% points. Its count includes its share of the bonds, so a formally empty shell has one too.", "Energies are from the valence-band top, and states are counted down to −12 eV, or −17 for Rb 4p. A shell may have gaps between its marks, so its centre is a mean and needn't be a level. Weight in a distant band can pull a mark far out, and the centre too.", "The U lowers the filled states of the shell that it acts on and raises the empty ones, so these figures depend on its size.", "The shares of the highest filled and the lowest empty state are means over any states that are degenerate with them. Those within 0.3 eV can differ, since a flatter band nearby can outweigh that state.", "These states are calculated without spin–orbit coupling, which would split Rb 4p.", "The remaining notes are on the crystal's structure and ground state.", "In our tests on oxides of divalent Mn or Ni, the gap in r²SCAN with a U was mostly too narrow, by up to 1.8 eV.", "r²SCAN+U can choose the wrong magnetic order, or give one to a crystal that really has none."], "caution": "Some of these results are doubtful; see the notes after them.", "structure": {"cell": {"a": 9.477, "b": 7.371, "c": 12.204}, "sites": [["Rb", "4c", 0.0973, 0.25, 0.085], ["Mn", "4c", 0.4856, 0.25, 0.7161], ["P", "4c", 0.202, 0.25, 0.5446], ["P", "8d", 0.2464, 0.0472, 0.3488], ["O", "4c", 0.0974, 0.25, 0.6337], ["O", "4c", 0.2913, 0.25, 0.312], ["O", "4c", 0.3568, 0.25, 0.5672], ["O", "8d", 0.1199, 0.0531, 0.8698], ["O", "8d", 0.1427, 0.5224, 0.2682], ["O", "8d", 0.1673, 0.0817, 0.4636]], "relaxed_in": "r²SCAN+U (U = 1.7 eV on Mn)", "starting_structure": "a calculated one from the Materials Cloud three-dimensional crystals database, as copied in the data set Massive Atomic Diversity"}, "values": {"filled_shells": {"Rb 4p": {"electrons_per_atom": 6.0, "centre_eV": -9.49, "lower_mark_eV": -9.6, "upper_mark_eV": -9.2}, "Mn 3d": {"electrons_per_atom": 5.1, "centre_eV": -1.49, "lower_mark_eV": -4.7, "upper_mark_eV": 0.0}, "P 3p": {"electrons_per_atom": 1.1, "centre_eV": -6.91, "lower_mark_eV": -11.1, "upper_mark_eV": -3.2}, "O 2p": {"electrons_per_atom": 5.0, "centre_eV": -4.24, "lower_mark_eV": -8.5, "upper_mark_eV": -1.9}}, "shares_within_0.3_eV_of_the_valence_band_top_percent": {"Mn 3d": 67, "O 2p": 26, "P 3p": 1, "the rest": 6}, "shares_within_0.3_eV_of_the_conduction_band_bottom_percent": {"O 2p": 3, "P 3p": 1, "the rest": 95}, "shares_of_the_highest_filled_state_percent": {"Mn 3d": 66, "O 2p": 26, "P 3p": 1, "the rest": 6}, "shares_of_the_lowest_empty_state_percent": {"O 2p": 2, "P 3p": 1, "the rest": 97}}, "ground_state": {"method": "r²SCAN+U", "program": "our DFT code", "energy_above_hull_meV_per_atom": 0, "magnetic_order": "antiferromagnetic", "kind_of_order_is_decided_in_this_method": false}, "notes_on_the_results": {"notes": ["What a shell has below the lowest energy that is counted, as in the 2s bands of N, O and F, is left out, so its count can be short. That limit may run through a band here, so the marks and centres of P 3p may depend on it.", "The highest energy at which Rb 4p holds most of the states is −9.41 eV, with no empty range between that and the next filled states.", "The rest of the states lies in shells that aren't named, such as most elements' outer s, or in no orbital, as between the atoms. At the conduction-band bottom it is so large that the named shells are a poor description. Most metals' empty p shells aren't projected on, so their neighbours' counts and shares take in part of that weight.", "The remaining notes are on the crystal's structure and ground state.", "The magnetic order is undecided, since the lowest states are too close to rank with confidence.", "The gap depends on the order: in r²SCAN+U and on the same k-points, another state, with a net moment of 2.5 μB per formula unit, has a gap that is 0.08 eV narrower."]}, "run_times": {"this_property": ["Our DFT code, r²SCAN+U single point with density of states (56 atoms, 36 k-points, 240-point k-mesh for the density of states, spin-polarised): 8.1 min on 16 vCPUs (AMD EPYC)."]}}